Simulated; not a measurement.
{"formula": "Ce4B4At5", "space_group": "C2/m", "property": "a calculation that gave no result", "of": {"calculation": "an absorption spectrum", "settings": {"gap": "HSE06", "wavelength": 589, "thickness": 500}}, "method": {"name": "an absorption spectrum, for the crystal as relaxed in r²SCAN+rVV10", "program": "dft"}, "notes": ["The remaining notes are on the crystal's structure and ground state.", "Nearly all the compounds of At from which the hull is built are copies of like elements' compounds, so a missing competing phase is likelier than usual.", "r²SCAN leaves the 4f electron of trivalent Ce at the Fermi level, which can make an insulator a metal. A partly filled 4f shell has several states in r²SCAN, and a calculation can end in one that is up to 0.1 eV per atom above the lowest. Spin–orbit coupling, left out unless a result names it, is strong in At. In our r²SCAN tests it raised four astatides' formation energies by 0.2 eV per At atom, lowered KAtF₄'s by as much, and narrowed the astatides' gaps by up to 0.9 eV.", "Beside the open 4f shell of trivalent Ce, Eu or Yb, the gap in r²SCAN+rVV10 usually opens at the 4f levels, and was 4 to 8 times too narrow in our tests on five oxides.", "r²SCAN+rVV10 can choose the wrong magnetic order, or give one to a crystal that really has none."], "caution": "The crystal's structure or ground state is in some doubt; see the notes after the results.", "structure": {"cell": {"a": 19.459, "b": 4.337, "c": 10.328, "beta": 107.32}, "sites": [["Ce", "4i", 0.133, 0, 0.0655], ["Ce", "4i", 0.4924, 0, 0.7535], ["B", "4g", 0, 0.315, 0], ["B", "4i", 0.0024, 0, 0.0955], ["At", "2c", 0, 0, 0.5], ["At", "4i", 0.3144, 0, 0.6745], ["At", "4i", 0.3278, 0, 0.156]], "relaxed_in": "r²SCAN+rVV10", "starting_structure": "a guess, made by putting other elements into another crystal's structure, with its cell estimated from like compounds, by learned potentials and a fit to DFT's volumes"}, "ground_state": {"method": "r²SCAN+rVV10", "program": "dft", "energy_above_hull_meV_per_atom": 0, "magnetic_order": "antiferromagnetic", "kind_of_order_is_decided_in_this_method": false}, "notes_on_the_results": {"notes": ["It was stopped before it finished.", "The remaining notes are on the crystal's structure and ground state.", "The magnetic order is undecided, since the states that were compared may fill their orbitals differently.", "A further run with spin–orbit coupling ended with markedly other moments than the ground state's, which may or may not be the coupling's doing."]}, "run_times": {"this_calculation": ["r²SCAN+rVV10 single point with independent-particle optics, with its SCF unconverged, 2 runs (26 atoms, 120 k-points, 1 k-point for the optics, 130 empty bands, spin-polarised): 24 to 57 min each on 16 vCPUs (Intel Xeon).", "r²SCAN+rVV10 single point with independent-particle optics, with its SCF unconverged, 2 runs (26 atoms, 120 k-points, 240 empty bands, spin-polarised): 20 to 33 min each on 32 vCPUs (Intel Xeon).", "r²SCAN+rVV10 single point with independent-particle optics, out of memory (26 atoms, 120 k-points, 240 empty bands, spin-polarised): 3 s on 32 vCPUs (Intel Xeon).", "r²SCAN+rVV10 single point with independent-particle optics (26 atoms, 120 k-points, 1 k-point for the optics, 130 empty bands, spin-polarised): 2.0 h on 32 vCPUs (Intel Xeon).", "Together these used 115 vCPU-hours."]}}